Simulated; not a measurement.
{"formula": "K2PuO4", "space_group": "I4/mmm", "property": "band gap", "method": {"name": "HSE06, without phonons or spin–orbit coupling", "program": "dft", "known_error": "We have no test on such magnets, and in our tests on four magnetic dioxides of actinides HSE06 missed the measured gap by 0.3 eV on average."}, "notes": ["Whether the gap is direct is judged in the zone of the magnetic cell, which is twice as large as the crystal's primitive cell and folds its bands.", "HSE06 with spin–orbit coupling isn't set up here for magnets.", "Spin–orbit coupling, which is left out, splits a partly filled f shell, and may change this gap markedly.", "The remaining notes are on the crystal's structure and ground state.", "A partly filled 5f shell has several states in r²SCAN, and a calculation can end in one that is up to 0.1 eV per atom above the lowest, with another gap and another ranking of the magnetic orders.", "r²SCAN puts the filled 5f levels of plutonium too high and the empty ones too low, so the real gap may be much wider than r²SCAN's, as it was by 1.5 to 2 eV in our tests of three dioxides.", "The ground state's two gaps alone don't show whether spin–orbit coupling has inverted the bands.", "r²SCAN can choose the wrong magnetic order, or give one to a crystal that really has none."], "caution": "The crystal's structure or ground state is in some doubt; see the notes after the results.", "values": {"band_gap_eV": 2.52, "gap_type": "indirect", "least_direct_gap_eV": 2.77, "band_gap_with_spin_orbit_eV": null}, "structure": {"cell": {"a": 4.311, "c": 13.021}, "sites": [["K", "4e", 0, 0, 0.3524], ["Pu", "2a", 0, 0, 0], ["O", "4c", 0, 0.5, 0], ["O", "4e", 0, 0, 0.1445]], "relaxed_in": "r²SCAN", "starting_structure": "a calculated one from the Materials Project"}, "ground_state": {"method": "r²SCAN", "program": "dft", "energy_above_hull_meV_per_atom": 0, "band_gap_eV": 0.54, "band_gap_with_spin_orbit_eV": 0.23, "magnetic_order": "antiferromagnetic"}, "notes_on_the_results": {"notes": ["The remaining notes are on the crystal's structure and ground state.", "The ground state's moments on plutonium are the spins alone, without the orbital moments that spin–orbit coupling brings. The real moments on plutonium, and their order, may be quite different, or they may vanish."]}, "run_times": {"this_property": ["HSE06 single point with band energies, 2 runs (14 atoms, 36 k-points, bands at 5 k-points, spin-polarised): 85 s to 2.2 min each on 16 vCPUs (Intel Xeon 6975P-C).", "PBEsol+U single point, 2 runs (14 atoms, 3×3×3 k-mesh, spin-polarised): 6 to 11 s each on 4 vCPUs (Intel Xeon 6975P-C).", "PBEsol+U search for the lowest filling of the orbitals (14 atoms, 3×3×3 k-mesh, spin-polarised, light settings): 45 s on 4 vCPUs (Intel Xeon 6975P-C).", "Together these used 62 vCPU-minutes."]}}